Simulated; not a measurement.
{"formula": "CuScTe2", "space_group": "P2/m", "property": "band gap", "method": {"name": "HSE06, without phonons or spin–orbit coupling, but for the values that name the coupling", "program": "dft", "known_error": "In our tests on 80 compounds of Cu or Ag, HSE06 missed the measured gap by 0.35 eV on average, and was usually too narrow."}, "notes": ["The change that spin–orbit coupling makes to the gap is from HSE06 made self-consistent with it.", "Coordinates of k are in the reciprocal axes of the conventional cell.", "The remaining notes are on the crystal's structure and ground state.", "r²SCAN+rVV10 puts Cu's and Ag's filled d levels too high, so such a compound's gap is typically 0.6 to 1.1 eV too narrow, and can close."], "caution": "The crystal's structure or ground state is in some doubt; see the notes after the results.", "structure": {"cell": {"a": 6.75, "b": 4.16, "c": 7.194, "beta": 91.78}, "sites": [["Cu", "2m", 0.3718, 0, 0.3491], ["Sc", "1a", 0, 0, 0], ["Sc", "1f", 0, 0.5, 0.5], ["Te", "2m", 0.2462, 0, 0.6813], ["Te", "2n", 0.255, 0.5, 0.1654]], "relaxed_in": "r²SCAN+rVV10", "starting_structure": "a calculated one from the Alexandria database"}, "values": {"band_gap_eV": 0.44, "gap_type": "indirect", "valence_top_at": "Γ", "conduction_bottom_at": "zone-boundary point k = (0.5, 0.5, −0.5)", "least_direct_gap_eV": 0.94, "least_direct_gap_at": "Γ", "band_gap_with_spin_orbit_eV": 0.17, "least_direct_gap_with_spin_orbit_eV": 0.66}, "ground_state": {"method": "r²SCAN+rVV10", "program": "dft", "energy_above_hull_meV_per_atom": 29, "band_gap_eV": 0.0, "band_gap_with_spin_orbit_eV": 0.0, "magnetic_order": "none"}, "notes_on_the_results": {"notes": ["The remaining notes are on the crystal's structure and ground state.", "Another structure of this formula, one built by analogy with a form of AgScS₂, in space group R3m, lies 21 meV per atom below the crystal."]}, "run_times": {"this_property": ["HSE06 single point with band energies, 4 runs (8 atoms): from 24 s (48 k-points, bands at 5 k-points) to 33 s (80 k-points, bands at 5 k-points) on 16 vCPUs (Intel Xeon), summing to 1.9 min.", "HSE06 single point, 2 runs (8 atoms): 13 s (80 k-points) and 18 s (48 k-points) on 16 vCPUs.", "HSE06+SOC single point with band energies, 2 runs (8 atoms, 48 k-points): 72 s (bands at 1 k-point) and 3.5 min (bands at 5 k-points) on 16 vCPUs.", "Together these used 1.9 vCPU-hours."]}}